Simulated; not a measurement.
{"formula": "Rb3LiPa3S8", "space_group": "R-3m", "property": "band gap", "method": {"name": "HSE06, without phonons or spin–orbit coupling", "program": "dft", "known_error": "We have no test on such magnets, and in our tests on four magnetic dioxides of actinides HSE06 missed the measured gap by 0.3 eV on average."}, "notes": ["HSE06 with spin–orbit coupling isn't set up here for magnets.", "Spin–orbit coupling, which is left out, splits a partly filled f shell, and may change this gap markedly.", "The remaining notes are on the crystal's structure and ground state.", "Few compounds of Pa have been made, so a missing competing phase is likelier than usual.", "A partly filled 5f shell has several states in r²SCAN, and a calculation can end in one that is up to 0.1 eV per atom above the lowest, with another gap and another ranking of the magnetic orders.", "r²SCAN puts the filled 5f levels of protactinium too high and the empty ones too low, so the real gap may be much wider than r²SCAN's.", "The ground state's two gaps alone don't show whether spin–orbit coupling has inverted the bands.", "r²SCAN+rVV10 can choose the wrong magnetic order, or give one to a crystal that really has none."], "caution": "Some of these results are doubtful; see the notes after them.", "structure": {"cell": {"a": 8.127, "c": 22.909}, "sites": [["Rb", "9d", 0.5, 0, 0.5], ["Li", "3a", 0, 0, 0], ["Pa", "9e", 0.5, 0, 0], ["S", "6c", 0, 0, 0.2669], ["S", "18h", 0.1611, 0.8389, 0.604]], "relaxed_in": "r²SCAN+rVV10", "starting_structure": "a calculated one from the Alexandria database"}, "values": {"band_gap_eV": 1.78, "gap_type": "direct", "valence_top_at": "Γ", "conduction_bottom_at": "Γ", "least_direct_gap_eV": 1.78, "band_gap_with_spin_orbit_eV": null}, "ground_state": {"method": "r²SCAN+rVV10", "program": "dft", "energy_above_hull_meV_per_atom": 76, "band_gap_eV": 0.53, "band_gap_with_spin_orbit_eV": 0.34, "magnetic_order": "ferromagnetic", "kind_of_order_is_decided_in_this_method": false}, "notes_on_the_results": {"notes": ["Both edges belong to the majority spin.", "HSE06's state is the lower of two that were found with the d or f orbitals filled differently, by 20 meV per atom.", "The remaining notes are on the crystal's structure and ground state.", "The ground state's moments on protactinium are the spins alone, without the orbital moments that spin–orbit coupling brings. The real moments on protactinium, and their order, may be quite different, or they may vanish.", "The magnetic order is undecided, since the lowest states are too close to rank with confidence.", "A run with spin–orbit coupling can settle in several states, so it was started both afresh and from the saved density of a run without the coupling. The start from the density gives the values with the coupling, since it ended 14 meV per Pa atom below the fresh start, which had a gap of 0.14 eV. These starts can't rule out a still lower state. Each run that read the density was on the DFT code, and its time includes a repeat of the run that saved it."]}, "run_times": {"this_property": ["HSE06 single point with band energies, 2 runs (15 atoms, 16 k-points, bands at 3 k-points, spin-polarised): 2.8 min each on 16 vCPUs (Intel Xeon).", "PBEsol+U single point, 2 runs (15 atoms, 9 k-points, spin-polarised): 18 s to 1.9 min each on 4 vCPUs (Intel Xeon).", "PBEsol+U search for the lowest filling of the orbitals (15 atoms, 9 k-points, spin-polarised, light settings): 2.0 min on 4 vCPUs (Intel Xeon).", "Together these used 1.8 vCPU-hours."]}}